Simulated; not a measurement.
{"formula": "Ti8NbMo2", "space_group": "C2/m", "property": "electric field gradients and quadrupole couplings", "method": {"name": "r²SCAN", "program": "dft", "known_error": "In our tests on 74 crystals, none a known magnet or with a U, 83 quadrupole couplings lay typically 10% from the measured ones, but small ones can be far off, and in four salts with nearly degenerate d orbitals Fe's Mössbauer splittings were mostly 1.6 to 3 times too large."}, "notes": ["The gradients are for atoms at rest. Vzz is the tensor's principal value of largest size. A coupling is the size of eQVzz/h, for the isotope's tabulated quadrupole moment Q (Stone, IAEA, INDC(NDS)-0833, 2021). A site's number counts its element's sites in the structure's order.", "The gradients are those of the magnetic state, whose order, uneven filling of the orbitals or slight distortion can give a site a gradient or an asymmetry that the structure's symmetry forbids. Where it makes a site's atoms differ, the largest is given. An NQR line leaves out the hyperfine field of that order, which would split it."], "caution": "Some of these results are doubtful; see the notes after them.", "values": {"sites": {"Ti1": {"Vzz_1e21_V_per_m2": -1.53, "asymmetry": 0.57, "isotope": "49Ti", "quadrupole_coupling_size_MHz": 9.14, "highest_NQR_line_MHz": 1.89}, "Ti2": {"Vzz_1e21_V_per_m2": 0.88, "asymmetry": 0.35, "isotope": "49Ti", "quadrupole_coupling_size_MHz": 5.27, "highest_NQR_line_MHz": 1.11}, "Ti3": {"Vzz_1e21_V_per_m2": -1.7, "asymmetry": 0.76, "isotope": "49Ti", "quadrupole_coupling_size_MHz": 10.1, "highest_NQR_line_MHz": 2.03}, "Ti4": {"Vzz_1e21_V_per_m2": -1.33, "asymmetry": 0.29, "isotope": "49Ti", "quadrupole_coupling_size_MHz": 7.92, "highest_NQR_line_MHz": 1.68}, "Nb": {"Vzz_1e21_V_per_m2": 8.89, "asymmetry": 0.17, "Vzz_axis": "at 25° to its shortest bond (to Ti)", "isotope": "93Nb", "quadrupole_coupling_size_MHz": 68.8, "highest_NQR_line_MHz": 11.4}, "Mo": {"Vzz_1e21_V_per_m2": 4.82, "asymmetry": 0.99, "isotope": "95Mo", "quadrupole_coupling_size_MHz": 2.57, "highest_NQR_line_MHz": 0.68}}}, "structure": {"cell": {"a": 13.277, "b": 4.614, "c": 6.835, "beta": 117.47}, "sites": [["Ti", "4i", 0.1031, 0, 0.4623], ["Ti", "4i", 0.1849, 0, 0.9426], ["Ti", "4i", 0.3514, 0, 0.7928], ["Ti", "4i", 0.45, 0, 0.2674], ["Nb", "2a", 0, 0, 0], ["Mo", "4i", 0.28, 0, 0.3673]], "relaxed_in": "r²SCAN", "starting_structure": "a calculated one from the Alexandria database"}, "ground_state": {"method": "r²SCAN", "program": "dft", "energy_above_hull_meV_per_atom": 52, "magnetic_order": "antiferromagnetic", "kind_of_order_is_decided_in_this_method": false}, "notes_on_the_results": {"notes": ["By Löwdin's projections, Nb's d orbitals hold 4.68 electrons, and dxy + dx²−y² − (dxz + dyz)/2 − dz² is −0.14, with z along the axis of Vzz. These counts move charge from anions to cations, so they compare only between sites with like neighbours, and to about 0.03 electron. A positive imbalance makes Vzz more positive, but uneven p orbitals, which aren't counted, often outweigh it.", "At Ti1, Ti2, Ti3, Ti4 and Mo, a coarser mesh of k-points may change the gradient by up to a quarter, or by 0.04 × 10²¹ V/m² where it is small.", "Where the asymmetry is near 1, Vzz's sign and axis say little.", "The remaining notes are on the crystal's structure and ground state.", "The magnetic order is undecided, since the lowest states are too close to rank with confidence. DFT often gives a metal weak moments that the real one lacks, so this one's may not be real."]}, "run_times": {"this_property": ["r²SCAN single point with electric field gradients, 2 runs (22 atoms, spin-polarised): 2.0 min (288 k-points) and 3.9 min (540 k-points) on 16 vCPUs (AMD EPYC).", "r²SCAN single point (22 atoms, 288 k-points, spin-polarised): 2.5 min on 16 vCPUs (AMD EPYC).", "Together these used 2.2 vCPU-hours."]}}